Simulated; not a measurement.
{"formula": "Sc11Ge10", "space_group": "I4/mmm", "property": "electric field gradients and quadrupole couplings", "method": {"name": "r²SCAN", "program": "dft", "known_error": "In our tests on 74 crystals, 83 quadrupole couplings of various elements lay typically 10% from the measured ones, and within 25% four times in five, though small ones can be far off."}, "notes": ["The gradients are for atoms at rest. Vzz is the tensor's principal value of largest size. A coupling is the size of eQVzz/h, for the isotope's tabulated quadrupole moment Q (Stone, IAEA, INDC(NDS)-0833, 2021). A site's number counts its element's sites in the structure's order."], "caution": "Some of these results are doubtful; see the notes after them.", "values": {"sites": {"Sc1": {"Vzz_1e21_V_per_m2": 0.59, "asymmetry": 0.0, "Vzz_axis": "along c", "isotope": "45Sc", "quadrupole_coupling_size_MHz": 3.13, "highest_NQR_line_MHz": 0.671}, "Sc2": {"Vzz_1e21_V_per_m2": -5.06, "asymmetry": 0.42, "Vzz_axis": "at right angles to c (towards a neighbouring Ge)", "isotope": "45Sc", "quadrupole_coupling_size_MHz": 26.9, "highest_NQR_line_MHz": 5.67}, "Sc3": {"Vzz_1e21_V_per_m2": -2.41, "asymmetry": 0.5, "Vzz_axis": "towards a neighbouring Ge", "isotope": "45Sc", "quadrupole_coupling_size_MHz": 12.8, "highest_NQR_line_MHz": 2.68}, "Sc4": {"Vzz_1e21_V_per_m2": 1.9, "asymmetry": 0.74, "Vzz_axis": "at 80° to its shortest bond (to Ge)", "isotope": "45Sc", "quadrupole_coupling_size_MHz": 10.1, "highest_NQR_line_MHz": 2.04}, "Ge1": {"Vzz_1e21_V_per_m2": 2.34, "asymmetry": 0.0, "isotope": "73Ge", "quadrupole_coupling_size_MHz": 11.1, "highest_NQR_line_MHz": 1.85}, "Ge2": {"Vzz_1e21_V_per_m2": 7.26, "asymmetry": 0.0, "isotope": "73Ge", "quadrupole_coupling_size_MHz": 34.4, "highest_NQR_line_MHz": 5.74}, "Ge3": {"Vzz_1e21_V_per_m2": -0.61, "asymmetry": 0.21, "isotope": "73Ge", "quadrupole_coupling_size_MHz": 2.9, "highest_NQR_line_MHz": 0.481}, "Ge4": {"Vzz_1e21_V_per_m2": -4.68, "asymmetry": 0.02, "isotope": "73Ge", "quadrupole_coupling_size_MHz": 22.2, "highest_NQR_line_MHz": 3.69}, "Ge5": {"Vzz_1e21_V_per_m2": -10.3, "asymmetry": 0.86, "isotope": "73Ge", "quadrupole_coupling_size_MHz": 48.9, "highest_NQR_line_MHz": 7.64}}}, "structure": {"cell": {"a": 10.276, "c": 15.308}, "sites": [["Sc", "4e", 0, 0, 0.3372], ["Sc", "8h", 0.1762, 0.1762, 0], ["Sc", "16n", 0, 0.2521, 0.1895], ["Sc", "16n", 0, 0.3282, 0.3984], ["Ge", "4d", 0, 0.5, 0.25], ["Ge", "4e", 0, 0, 0.1158], ["Ge", "8h", 0.3754, 0.3754, 0], ["Ge", "8i", 0.3564, 0, 0], ["Ge", "16m", 0.2069, 0.2069, 0.3213]], "relaxed_in": "r²SCAN", "starting_structure": "a calculated one from the Materials Project"}, "ground_state": {"method": "r²SCAN", "program": "dft", "energy_above_hull_meV_per_atom": 17, "magnetic_order": "none"}, "notes_on_the_results": {"notes": ["At Ge1, Ge2, Ge3, Ge4 and Ge5, a coarser mesh of k-points may change the gradient by up to a quarter, or by 0.04 × 10²¹ V/m² where it is small.", "Where the asymmetry is near 1, Vzz's sign and axis say little."]}, "run_times": {"this_property": ["r²SCAN single point with electric field gradients, 2 runs (42 atoms): 14 s (75 k-points) and 27 s (5×5×5 k-mesh) on 16 vCPUs."]}}